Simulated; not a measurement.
{"property": "how strain changes a hop's barrier", "host": "rhombohedral LaAlO3", "formula": "LaAlO3", "defect": "an interstitial Pd", "symbol": "Pd_i", "method": "Plane-wave PAW DFT, in a supercell of 160 sites with one k-point away from Γ, Gaussian smearing of 0.01 eV and no symmetry, at 0 K and without vibrations, dispersion or spin–orbit coupling. The starts are the lowest form and the highest saddle of the lowest path for long-range travel that a search with elastic bands had found in r²SCAN, without strain and with an older build. r²SCAN relaxed the atoms to 0.005 eV/Å without strain, and to 0.01 at each strain of the series. The saddle, to twice those forces, came from a minimum-mode search that tested its curvature and order once but not its ends, and was mostly followed by relaxations across that mode and our own Newton steps along it. HSE06 and PBEsol each moved the atoms again, without strain. Each method has its own lattice and elastic constants, and its cutoff's middle is 570 eV in r²SCAN, 510 eV in HSE06 and 510 eV in PBEsol. Each relaxed cell was searched for lower electronic states. A strained one starts from the unstrained structure and magnetic order, so another form may come lower under strain. Dipoles come from the stress less the perfect supercell's, averaged over the defect's own symmetry. Charged formation energies have Kumagai and Oba's correction, with r²SCAN's static permittivity and its slope in the strain. Their dipoles take the band edge's own slope, in place of the program's estimated offset. A barrier is a plain difference of energies.", "known_error": "This kind missed its check against measurements. The main methods missed five measured migration volumes, all small, by 93% of their mean size on average. Only one was in a host with a gap, germanium, where r²SCAN has the right sign but over twice the size. No saddle's anisotropy was checked. A migration volume can depend on the supercell's size, mostly in oxides and Ge. In r²SCAN a larger supercell changed 13 of 77 migration volumes by over 10% and 0.5 Å³, with a median of 19% among those. Ten of them were among the 32 in oxides, and two among the five in Ge.", "definitions": "Strain and stress are positive in tension. The conventional cell's a lies along x and its b in the plane of x and y, and tensors are listed as xx, yy, zz, yz, xz and xy. The elastic dipole is minus the formation energy's slope in the strain, with the atoms' chemical potentials fixed. The relaxation volume is that energy's slope in the pressure, where 1 Å³ is 6.24 meV/GPa. It's the crystal's change of volume at a fixed number of sites. An atom's listed neighbours are only its nearest, and may leave out bonds that are over about a tenth longer. A charged defect's values depend on where its electrons go, and have the Fermi level tied to the valence band's top unless they name the conduction band. Where a strain splits either edge, dipoles and slopes take its mean. The barrier is the saddle's energy over the lowest form's, which needn't lie beside it, and leaves out the defect's formation. The migration dipole is the saddle's less the mean over the lowest form's orientations, and a positive migration volume means that pressure raises the barrier. Under biaxial strain the crystal is a film on the named plane with a free face, and under uniaxial stress a bar along the named direction with free sides, both by linear elasticity. Slopes are for the printed orientation under each equivalent plane or direction. The series takes at each sign the one that lowers the energy most, as if the defect could turn, and does so for the form and the saddle separately, so it gives the easiest copy of this hop, which needn't be enough for long-range travel. The barrier's slopes hold only while a strain splits the lowest form's orientations by less than kT.", "notes": ["This host's stress is far from linear in a strain of 1%, so its elastic constants, and the volumes and slopes that rest on them, are rough.", "This charge needn't be the stable one at a given Fermi level.", "The series changes the barrier by more than the margin at which the search met another saddle on this path. No such rival was strained, so at the larger strains this needn't be the barrier to travel.", "The series has no value for the lowest form at a biaxial strain of -2%, a biaxial strain of -1% and a uniaxial strain of -1%, since the whole supercell distorted, so the strained host may not be stable around it.", "In r²SCAN even the far atoms around the saddle moved by a mean 0.20 Å, so its dipole probably depends on the supercell.", "At a biaxial strain of +2% in r²SCAN, the saddle may have changed its form, as an atom moved 0.37 Å.", "The series has no value for the saddle at a biaxial strain of -2%, a uniaxial strain of -1% and a uniaxial strain of +1%, since the whole supercell distorted, so the strained host may not be stable around it."], "host_crystal": {"space_group": "R-3c", "a_b_c_Å": {"r²SCAN": [5.369, 5.369, 13.111], "HSE06": [5.359, 5.359, 13.07], "PBEsol": [5.354, 5.354, 13.05]}, "volume_per_atom_Å3": {"r²SCAN": 10.91, "HSE06": 10.83, "PBEsol": 10.8}, "bulk_modulus_GPa": {"r²SCAN": 200, "HSE06": 200, "PBEsol": 195}, "elastic_constants_in_r²SCAN_GPa": {"C11": 335, "C12": 164, "C13": 95, "C14": 47, "C24": -47, "C33": 427, "C44": 114, "C56": 47, "C66": 86}, "band_gap_eV": {"r²SCAN": 4.39, "HSE06": 5.46, "PBEsol": 3.94}, "gap_under_pressure_meV_per_GPa": {"r²SCAN": -5.9, "HSE06": -9.1, "PBEsol": -7.3}}, "lowest_form": {"charge": 2, "net_spin_μB": 0, "structure_in_r²SCAN": {"point_group_within_0.1_Å": "-1", "in_words": "One Pd lies between the sites, with 4 O at 1.98 Å, 2 La at 2.51 Å and 4 Al at 2.75 to 2.76 Å. The host's other largest moves are La by 0.62 Å and La by 0.62 Å.", "nearest_atoms_Å": ["Pd 0.00 0.00 0.00", "O 1.48 0.77 -1.08", "O 0.07 1.57 1.20", "O -1.48 -0.77 1.08", "O -0.07 -1.57 -1.20", "La -1.77 1.05 -1.45", "La 1.77 -1.05 1.45", "Al -1.38 0.80 2.25", "Al 1.38 -0.80 -2.25", "Al 1.38 2.39 0.00", "Al -1.38 -2.39 0.00"]}, "Bader_charges_and_volumes_in_r²SCAN": "Pd +0.76 e and 11.5 Å³; the perfect host's Al +2.60 e and 3.0 Å³; the perfect host's La +2.14 e and 16.6 Å³; the perfect host's O -1.58 e and 11.6 Å³", "elastic_dipole_eV": {"r²SCAN": [27.1, 23.0, 30.4, -4.5, 8.5, -2.5], "HSE06": [25.8, 23.1, 31.5, -4.7, 8.9, -1.5], "PBEsol": [24.1, 22.6, 31.2, -4.0, 7.7, -0.3]}, "relaxation_volume_Å3": {"r²SCAN": 21.4, "HSE06": 21.4, "PBEsol": 21.2}, "relaxation_volume_with_the_Fermi_level_at_the_conduction_band_Å3": {"r²SCAN": 19.5, "HSE06": 18.5, "PBEsol": 18.8}}, "saddle": {"charge": 2, "net_spin_μB": 0, "structure_in_r²SCAN": {"point_group_within_0.1_Å": "2", "in_words": "One Pd lies between the sites, with 3 O at 1.91 to 2.02 Å, 1 La at 2.22 Å and 2 Al at 2.54 Å. One O has 1 Pd at 1.91 Å, 2 Al at 2.11 Å and 1 La at 2.28 Å, and lies 0.79 Å from a site of O, which in the perfect crystal has 6 neighbours at a mean 2.42 Å. The host's other largest moves are La by 0.82 Å, O by 0.45 Å, O by 0.45 Å and O by 0.44 Å.", "nearest_atoms_Å": ["O -0.48 0.83 0.00", "Pd 0.48 -0.83 0.00", "O 2.22 0.19 0.00", "O -1.27 -1.83 0.00", "Al 1.18 1.29 -1.22", "Al -1.71 -0.38 1.22", "La 1.59 -2.75 0.00", "La -1.62 2.81 0.00", "O -1.79 1.11 2.25", "O -0.06 2.10 -2.25"]}, "Bader_charges_and_volumes_in_r²SCAN": "Pd +0.73 e and 11.8 Å³; O -1.32 e and 10.5 Å³", "elastic_dipole_eV": {"r²SCAN": [28.0, 42.0, 27.5, -3.2, -5.5, -12.1], "HSE06": [27.3, 40.8, 28.0, -3.3, -5.7, -11.6], "PBEsol": [26.7, 39.7, 26.5, -3.2, -5.5, -11.3]}, "relaxation_volume_Å3": {"r²SCAN": 26.1, "HSE06": 25.7, "PBEsol": 25.5}, "relaxation_volume_with_the_Fermi_level_at_the_conduction_band_Å3": {"r²SCAN": 24.2, "HSE06": 22.8, "PBEsol": 23.1}}, "hop": {"largest_moves_between_its_ends": "O by (0.1, 0.0, 1.5) Å and Pd by (0.4, 0.2, -1.1) Å", "barrier_eV": {"r²SCAN": 3.46, "HSE06": 3.53, "PBEsol": 3.21}, "migration_dipole_eV": {"r²SCAN": [3.1, 17.1, -2.9, -3.2, -5.5, -12.1], "HSE06": [3.0, 16.4, -3.5, -3.3, -5.7, -11.6], "PBEsol": [3.4, 16.5, -4.7, -3.2, -5.5, -11.3]}, "migration_volume_Å3": {"r²SCAN": 4.8, "HSE06": 4.4, "PBEsol": 4.4}, "slopes_of_the_barrier": {"meV_per_%_of_biaxial_strain": {"(0 0 1)": {"r²SCAN": -214, "HSE06": -209, "PBEsol": -222}}, "meV_per_%_of_strain_under_uniaxial_stress": {"[1 0 0], [1 1 0]": {"r²SCAN": 40, "HSE06": 38, "PBEsol": 55}, "[0 1 0]": {"r²SCAN": -224, "HSE06": -214, "PBEsol": -196}}}, "classical_rates_with_an_assumed_prefactor_of_1e13_per_s": {"at_400_°C": {"log10_of_hops_per_s": {"r²SCAN": -12.9, "HSE06": -13.5, "PBEsol": -11.0}, "factor_at_1_GPa_of_pressure": {"r²SCAN": 0.6, "HSE06": 0.62, "PBEsol": 0.63}, "range_of_the_methods_in_decades": 2.4}}}, "agreement_of_the_methods": "Each of the defect's volumes and slopes has 3 methods. Of the 8 that aren't close to zero, they agree on every sign, and their range is a median 6% of the largest size.", "series_in_r²SCAN": {"hydrostatic_pressure": {"volume_change_%": [-1.5, 0.0, 1.5], "pressure_GPa": [3.11, 0.0, -2.89], "lowest_form": {"mean_distance_from_Pd_to_its_4_nearest_O_Å": [1.976, 1.981, 1.986]}, "saddle": {"mean_distance_from_Pd_to_its_3_nearest_O_Å": [1.98, 1.984, 1.988]}, "barrier_eV": [3.55, 3.459, 3.371]}, "biaxial_strain_on_(0 0 1)": {"strain_%": [-2.0, -1.0, 0.0, 1.0, 2.0], "stress_GPa": [-9.87, -4.75, 0.0, 4.41, 8.51], "volume_change_per_unit_strain": 1.56, "lowest_form": {"mean_distance_from_Pd_to_its_4_nearest_O_Å": [null, null, 1.981, 1.986, 1.991]}, "saddle": {"mean_distance_from_Pd_to_its_3_nearest_O_Å": [null, 1.976, 1.984, 1.994, 2.086]}, "barrier_eV": [null, null, 3.459, 3.254, 3.001]}, "uniaxial_stress_along_[1 0 0]_unless_another_is_named": {"strain_%": [-1.0, 0.0, 1.0], "stress_GPa": [-2.92, 0.0, 3.09], "volume_change_per_unit_strain": 0.35, "lowest_form": {"mean_distance_from_Pd_to_its_4_nearest_O_Å": [null, 1.981, 1.981]}, "saddle": {"mean_distance_from_Pd_to_its_3_nearest_O_Å": [null, 1.984, null]}, "barrier_eV": [null, 3.459, null]}}, "run_times": ["r²SCAN relaxation and search for lower states of the perfect supercell, in the DFT code (160 atoms): 339 s on 8 vCPUs (AMD EPYC).", "r²SCAN relaxation and search for lower states, in the DFT code (161 atoms): 354 s on 8 vCPUs (AMD EPYC 9755).", "r²SCAN relaxations and searches for lower states under strain of the perfect supercell, in the DFT code, 5 runs (160 atoms): 477 to 950 s each on 8 vCPUs (AMD EPYC).", "r²SCAN relaxations and searches for lower states under strain, in the DFT code (161 atoms): 2,652 s on 8 vCPUs (AMD EPYC 9755).", "r²SCAN saddle search and search for lower states, in the DFT code (161 atoms): 1,373 s on 8 vCPUs (AMD EPYC 9755).", "r²SCAN saddle searches and searches for lower states under strain, in the DFT code (161 atoms): 6,213 s on 8 vCPUs (AMD EPYC 9755).", "HSE06 relaxation and search for lower states of the perfect supercell, in the DFT code (160 atoms): 37 s on one H200.", "HSE06 relaxation and search for lower states, in the DFT code (161 atoms): 43 s on one H100.", "HSE06 saddle search and search for lower states, in the DFT code (161 atoms): 41 s on one H100.", "PBEsol relaxation and search for lower states of the perfect supercell, in the DFT code (160 atoms): 165 s on 8 vCPUs (AMD EPYC).", "PBEsol relaxation and search for lower states, in the DFT code (161 atoms): 281 s on 8 vCPUs (AMD EPYC 9755).", "PBEsol saddle search and search for lower states, in the DFT code (161 atoms): 227 s on 8 vCPUs (AMD EPYC 9755)."]}